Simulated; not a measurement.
{"formula": "Rb3Hg2MnCl9", "space_group": "P-3m1", "property": "electric field gradients and quadrupole couplings", "method": {"name": "r²SCAN+U+rVV10 (U = 1.7 eV on Mn)", "program": "dft", "known_error": "These runs use the DFT code's usual PAW data, as the ground state did."}, "notes": ["The gradients are for atoms at rest. Vzz is the tensor's principal value of largest size. A coupling is the size of eQVzz/h, for the isotope's tabulated quadrupole moment Q (Stone, IAEA, INDC(NDS)-0833, 2021). A site's number counts its element's sites in the structure's order.", "Spin–orbit coupling is left out, which can move the gradients at and beside Hg. In our tests it moved some heavy elements' by next to nothing, and Bi's in Bi₂Se₃ by over half.", "We haven't compared a gradient at Hg with measurement, so the known error doesn't cover it.", "The gradients are those of the magnetic state, whose order, uneven filling of the orbitals or slight distortion can give a site a gradient or an asymmetry that the structure's symmetry forbids. Where it makes a site's atoms differ, the largest is given. An NQR line leaves out the hyperfine field of that order, which would split it.", "The remaining notes are on the crystal's structure and ground state.", "A non-collinear magnetic order, of which none was calculated, may be lower.", "In our tests on five chlorides and bromides, the gap in r²SCAN with a U was up to 1.5 eV too narrow.", "r²SCAN+U+rVV10 can choose the wrong magnetic order, or give one to a crystal that really has none."], "caution": "The crystal's structure or ground state is in some doubt; see the notes after the results.", "values": {"sites": {"Rb1": {"Vzz_1e21_V_per_m2": 0.01, "asymmetry": 0.22, "isotope": "87Rb", "quadrupole_coupling_size_MHz": 0.032, "highest_NQR_line_MHz": 0.016}, "Rb2": {"Vzz_1e21_V_per_m2": 0.009, "asymmetry": 0.33, "isotope": "87Rb", "quadrupole_coupling_size_MHz": 0.028, "highest_NQR_line_MHz": 0.014}, "Hg": {"Vzz_1e21_V_per_m2": -0.41, "asymmetry": 0.38, "Vzz_axis": "along c", "isotope": "201Hg", "quadrupole_coupling_size_MHz": 3.8, "highest_NQR_line_MHz": 1.94}, "Mn": {"Vzz_1e21_V_per_m2": 0.183, "asymmetry": 0.14, "isotope": "55Mn", "quadrupole_coupling_size_MHz": 1.46, "highest_NQR_line_MHz": 0.436}, "Cl1": {"Vzz_1e21_V_per_m2": 16.0, "asymmetry": 0.0, "isotope": "35Cl", "quadrupole_coupling_size_MHz": 31.7, "highest_NQR_line_MHz": 15.8}, "Cl2": {"Vzz_1e21_V_per_m2": 12.9, "asymmetry": 0.0, "isotope": "35Cl", "quadrupole_coupling_size_MHz": 25.5, "highest_NQR_line_MHz": 12.7}}}, "structure": {"cell": {"a": 7.313, "c": 8.964}, "sites": [["Rb", "1a", 0, 0, 0], ["Rb", "2d", "1/3", "2/3", 0.3319], ["Hg", "2d", "1/3", "2/3", 0.8262], ["Mn", "1b", 0, 0, 0.5], ["Cl", "3e", 0.5, 0, 0], ["Cl", "6i", 0.1618, 0.8382, 0.6603]], "relaxed_in": "r²SCAN+U+rVV10 (U = 1.7 eV on Mn)", "starting_structure": "a calculated one from the Alexandria database"}, "ground_state": {"method": "r²SCAN+U+rVV10", "program": "dft", "energy_above_hull_meV_per_atom": 31, "magnetic_order": "antiferromagnetic"}, "notes_on_the_results": {"notes": ["The remaining notes are on the crystal's structure and ground state.", "The electrons with a U may settle in several states, and this is the lowest that a search found in this cell."]}, "run_times": {"this_property": ["r²SCAN+U+rVV10 single point with electric field gradients (30 atoms, 72 k-points, spin-polarised): 45 s on 16 vCPUs (Intel Xeon)."]}}